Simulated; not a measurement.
{"case": "In in place of Si at the interface of Y₃Si₅(0001) on Si(111)", "method": "The results below are calculated by density functional theory, and not measured. Each follows the name of its functional. The learned potential PET-MAD relaxed 162 starting structures. From its lowest, undistorted sites and displacements of the best, r²SCAN in our DFT code (PAW, 500 eV, Gaussian smearing of 0.1 eV) relaxed 23 to 0.02 eV/Å on a shifted 3×2 k-mesh, and gave the listed sites' values on 6×4. The slab has a dipole correction. Its two ends are held, at the distance that PET-MAD's relaxation or else the clean cell gave, unless r²SCAN's stress across it was over 0.3 GPa and so reset that. HSE06, also in our DFT code, ran on the whole cell at r²SCAN's structures. Its value is its difference from r²SCAN on 4×3, added to r²SCAN's. Taking that on 3×2 instead moves the energies and shifts that are given by up to 0.01 eV. For 3 of HSE06's sites our DFT code warned that a state with a gap or unpaired electrons might lie lower, which wasn't pursued. Band edges are the bulk crystal's in the same functional, placed in the cell by the potential at its atoms. For the lower density, only each region's lowest site, and any undistorted rival of a distorted one, were relaxed again by r²SCAN in a wider cell, with spin where they had it and values on 3×3. The meshes leave a change of under about 0.03 eV between the densities unresolved. A site has spin only where a moment is given. Nothing has spin–orbit coupling.", "check_against_measurements": "This method failed its check against measurements: r²SCAN missed 14 segregation and partition energies at silicides and germanides by 0.46 eV (root mean square), against 0.28 eV for guessing zero, though nearly all of those rest on one study each and about half weren't at equilibrium. Its shifts at the lowest site missed 22 measured changes in the effective barrier, mostly at unknown densities of dopant, by 0.26 eV, against 0.29 eV for guessing no change, and had the right sign for only 11 of the 15 that were 0.1 eV or more. No measurement tested the segregation energy from the semiconductor's interior, which site is lowest, the barriers themselves, or any value in HSE06 or at the lower density.", "numerical_checks": "In 24 cases at contacts, r²SCAN single points in VASP came within 0.08 eV of our DFT code's for one segregation energy each and any shift, and a finer k-mesh moved those by up to 0.04 eV. A longer search found no lower site for that energy but for a form of Se in Si that only a dense sheet can take. A slab thinner by a fifth moved four dopants' energies at one contact by up to 0.07 eV from the semiconductor's interior and 0.13 eV from the metal's.", "limits": "This is one ordered interface at 0 K, with one dopant atom in each cell. It has no steps, dislocations, vacancies, clusters or second phases, which can dominate a real sample, and nothing tests whether so much of the dopant would dissolve.", "interface": "Calculated figures here are r²SCAN's, unless another method is named. Y₃Si₅ (AlB₂ type with ordered vacancies, space group P-62m, with a = 6.64 and c = 4.16 Å before straining) is laid with its (0001) face on Si(111), and its [−1 0 1 0] direction along the semiconductor's [1 0 −1]. The semiconductor has r²SCAN's own lattice, and the contact is strained to fit it, by +0.4% both along that direction and across it. This orientation was picked because it fits a small cell, and needn't be the one in which a real film grows. The Si ends in a plane of 6 Si. The next plane has 6 Y, and the one over it 10 Si. The bonds from the semiconductor to the contact, up to 1.2 times the sum of the covalent radii, are 24 Si–Y of 3.02 to 3.09 Å. The slab has 29 Å of the semiconductor under 14 Å of the contact. The contact's far face is held on the strained crystal's sites, and is bare. Hydrogen closes every bond of the semiconductor's far face. The learned potential PET-MAD searched over where each crystal ends and how the two lie, with single atoms of Y and Si added or removed, and r²SCAN relaxed 4 of its lowest structures. The lowest of those was taken. Short anneals with that potential then found no lower arrangement of the same atoms. The search may have missed a lower structure, and kept only abrupt ones, so any mixing or further reaction of the two crystals is left out. The structure wasn't compared with a measured one.", "definitions": "The segregation energy is that of the cell with In on the lowest site found at the interface, less that with it on the lowest found in one side's interior, both in place of Si. It is negative where the dopant prefers the interface, which reaches from about 4.5 Å under the boundary to 4.1 Å over it. The boundary is the height at which Si, below, meets Y₃Si₅. The energies in sites count from that lowest site at the interface. Every cell is neutral and has one dopant, so in an interior too the dopants form a sheet. Its carriers can pass to the other side, 1 to 2 nm away, so that reference isn't a bulk crystal's at a set Fermi level. The shift is the doped cell's barrier for electrons less the clean cell's, from the electrostatic potential at the deep atoms of each side, so that it includes any band bending in the first 1 to 2 nm. The barrier for holes changes by as much the other way. A barrier lies between the Fermi level and a band edge of bulk Si, and is negative where the Fermi level is in that band. In was also tried in place of Y or as an interstitial, with DFT only where the potential put that near the lowest. Sites that replace different atoms are compared at the chemical potentials that the crystals Si and Y₃Si₅ set.", "warnings": ["Some of these results are doubtful; see the notes after them."], "dopant_density_in_1e14_per_cm2": 1.3, "segregation_energy_eV": {"from the interior of Si": {"r2SCAN": -0.97, "HSE06": -1.14}, "from the interior of Y₃Si₅": {"r2SCAN": 0.06, "HSE06": 0.07}}, "electron_barrier_shift_eV": {"r2SCAN": 0.2, "HSE06": 0.25}, "lowest_site_at_the_interface": {"relaxed_in": "r2SCAN", "place": "the second atomic layer of Si", "sort": "in place of Si", "height_over_the_boundary_A": -2.0, "neighbours": "4 Si at 2.49 to 2.61 Å and 1 Y at 3.08 Å", "replaces_atom": 105}, "partition_energy_eV": {"inside Y₃Si₅ less inside Si": {"r2SCAN": -1.04, "HSE06": -1.21}}, "barriers_eV": {"r2SCAN": {"clean": {"for electrons": 0.1, "for holes": 0.68}, "doped": {"for electrons": 0.3, "for holes": 0.48}}, "HSE06": {"clean": {"for electrons": 0.19, "for holes": 0.96}, "doped": {"for electrons": 0.44, "for holes": 0.71}}}, "at_a_lower_density_in_r2SCAN": {"dopant_density_in_1e14_per_cm2": 0.65, "segregation_energy_eV": {"from the interior of Si": -0.93, "from the interior of Y₃Si₅": 0.05}, "electron_barrier_shift_eV": 0.1, "neighbours_at_the_interface": "4 Si at 2.49 to 2.62 Å and 1 Y at 3.08 Å"}, "sites": [{"relaxed_in": "r2SCAN", "place": "the interior of Si", "sort": "in place of Si", "height_over_the_boundary_A": -14.5, "neighbours": "4 Si at 2.52 to 2.53 Å", "replaces_atom": 52, "counts_as_the_interface": false, "energy_eV": {"r2SCAN": 0.97, "HSE06": 1.14}, "raises_the_upper_ends_levels_against_the_lowers_by_eV": {"r2SCAN": -0.7}}, {"relaxed_in": "r2SCAN", "place": "the sixth atomic layer of Si", "sort": "in place of Si", "height_over_the_boundary_A": -8.2, "neighbours": "4 Si at 2.52 Å", "replaces_atom": 56, "counts_as_the_interface": false, "energy_eV": {"r2SCAN": 0.84}, "raises_the_upper_ends_levels_against_the_lowers_by_eV": {"r2SCAN": -0.64}}, {"relaxed_in": "r2SCAN", "place": "the third atomic layer of Si", "sort": "in place of Si", "height_over_the_boundary_A": -4.3, "neighbours": "4 Si at 2.50 to 2.54 Å", "replaces_atom": 104, "counts_as_the_interface": true, "energy_eV": {"r2SCAN": 0.58, "HSE06": 0.61}, "electron_barrier_shift_eV": {"r2SCAN": 0.49, "HSE06": 0.61}}, {"relaxed_in": "r2SCAN", "place": "the second atomic layer of Si", "sort": "in place of Si", "height_over_the_boundary_A": -2.0, "neighbours": "4 Si at 2.49 to 2.61 Å and 1 Y at 3.08 Å", "replaces_atom": 105, "counts_as_the_interface": true, "energy_eV": {"r2SCAN": 0.0, "HSE06": 0.0}, "electron_barrier_shift_eV": {"r2SCAN": 0.2, "HSE06": 0.25}}, {"relaxed_in": "r2SCAN", "place": "the first atomic layer of Si", "sort": "in place of Si", "height_over_the_boundary_A": -1.1, "neighbours": "3 Si at 2.56 to 2.59 Å and 3 Y at 3.09 to 3.14 Å", "replaces_atom": 106, "counts_as_the_interface": true, "energy_eV": {"r2SCAN": 0.18}, "electron_barrier_shift_eV": {"r2SCAN": 0.16}}, {"relaxed_in": "r2SCAN", "place": "the second atomic layer of Y₃Si₅", "sort": "in place of Si", "height_over_the_boundary_A": 3.1, "neighbours": "4 Si at 2.70 to 2.94 Å and 6 Y at 3.01 to 3.61 Å", "replaces_atom": 118, "moved_off_that_site_A": 0.5, "counts_as_the_interface": true, "energy_eV": {"r2SCAN": 0.1, "HSE06": 0.11}, "electron_barrier_shift_eV": {"r2SCAN": -0.02, "HSE06": -0.03}}, {"relaxed_in": "r2SCAN", "place": "the interior of Y₃Si₅", "sort": "in place of Si", "height_over_the_boundary_A": 7.2, "neighbours": "4 Si at 2.66 to 2.98 Å and 6 Y at 3.05 to 3.49 Å", "replaces_atom": 149, "counts_as_the_interface": false, "energy_eV": {"r2SCAN": -0.06}}, {"relaxed_in": "r2SCAN", "place": "the interior of Y₃Si₅", "sort": "in place of Si", "height_over_the_boundary_A": 7.2, "neighbours": "4 Si at 2.68 to 3.01 Å and 6 Y at 3.05 to 3.51 Å", "replaces_atom": 151, "moved_off_that_site_A": 0.4, "counts_as_the_interface": false, "energy_eV": {"r2SCAN": -0.06, "HSE06": -0.07}}], "change_in_an_electrons_potential_energy": {"about": "In r²SCAN, with the dopant on that lowest site: the median over the other atoms in slices of 4 Å, against the deep atoms of Si.", "height_over_the_boundary_A": [-30, -27, -22, -17, -14, -10, -6, -1, 2, 6, 11, 15], "eV": [0.0, 0.0, 0.0, 0.0, 0.0, 0.0, -0.02, 0.01, -0.2, -0.21, -0.2, -0.2]}, "structures": {"about": "Cartesian positions in Å, both relaxed in r²SCAN. The doped one has the lowest site at the interface, and began from PET-MAD's relaxed structure. Atoms count from 1.", "cell": [[0.0, 6.6678, 0.0], [-11.5489, 0.0, 0.0], [0.0, 0.0, 60.2262]], "boundary_z": 38.19, "held_atoms": [1, 2, 8, 9, 15, 16, 22, 23, 29, 30, 36, 37, 43, 44, 45, 46, 47, 48, 162, 163, 164, 165, 166, 167, 168, 169, 183, 184, 185, 186, 187, 188, 189, 190], "clean": ["Si -1.926 3.339 7.995", "Si -0.001 4.450 8.755", "Si 0.000 4.450 11.110", "Si -9.624 5.561 11.897", "Si -9.623 5.561 14.254", "Si -7.699 0.004 15.040", "Si -7.698 0.004 17.397", "Si -3.851 0.005 7.995", "Si -1.926 1.116 8.755", "Si -1.925 1.116 11.110", "Si 0.000 2.227 11.897", "Si 0.001 2.227 14.254", "Si -9.623 3.338 15.040", "Si -9.623 3.338 17.397", "Si -9.625 3.339 7.995", "Si -7.700 4.450 8.755", "Si -7.699 4.450 11.110", "Si -5.774 5.561 11.897", "Si -5.774 5.561 14.254", "Si -3.849 0.004 15.040", "Si -3.848 0.004 17.397", "Si -0.001 0.005 7.995", "Si -9.625 1.116 8.755", "Si -9.624 1.116 11.110", "Si -7.699 2.227 11.897", "Si -7.699 2.227 14.254", "Si -5.774 3.338 15.040", "Si -5.773 3.338 17.397", "Si -5.775 3.339 7.995", "Si -3.850 4.450 8.755", "Si -3.850 4.450 11.110", "Si -1.925 5.561 11.897", "Si -1.924 5.561 14.254", "Si 0.001 0.004 15.040", "Si 0.001 0.004 17.397", "Si -7.700 0.005 7.995", "Si -5.776 1.116 8.755", "Si -5.775 1.116 11.110", "Si -3.850 2.227 11.897", "Si -3.849 2.227 14.254", "Si -1.924 3.338 15.040", "Si -1.923 3.338 17.397", "H -1.925 3.338 6.500", "H -3.851 0.006 6.500", "H -9.625 3.338 6.500", "H -0.001 0.005 6.500", "H -5.775 3.339 6.500", "H -7.701 0.005 6.500", "Si -5.773 1.115 18.184", "Si -5.772 1.115 20.541", "Si -3.848 2.226 21.327", "Si -3.847 2.226 23.685", "Si -1.922 3.337 24.471", "Si -1.921 3.337 26.828", "Si 0.004 4.448 27.614", "Si -11.545 4.448 29.972", "Si -9.620 5.558 30.758", "Si -7.698 4.449 18.184", "Si -7.697 4.449 20.541", "Si -5.772 5.560 21.327", "Si -5.772 5.560 23.685", "Si -3.847 0.003 24.471", "Si -3.846 0.003 26.829", "Si -1.921 1.114 27.614", "Si -1.921 1.114 29.972", "Si 0.004 2.225 30.758", "Si -1.923 1.115 18.184", "Si -1.923 1.115 20.541", "Si 0.002 2.226 21.327", "Si 0.003 2.226 23.685", "Si -9.621 3.337 24.471", "Si -9.621 3.337 26.829", "Si -7.696 4.448 27.614", "Si -7.695 4.448 29.972", "Si -5.770 5.558 30.758", "Si -3.848 4.449 18.184", "Si -3.848 4.449 20.541", "Si -1.923 5.560 21.327", "Si -1.922 5.560 23.685", "Si 0.003 0.003 24.471", "Si 0.003 0.003 26.829", "Si -9.621 1.114 27.614", "Si -9.620 1.114 29.972", "Si -7.695 2.225 30.756", "Si -9.623 1.115 18.184", "Si -9.622 1.115 20.541", "Si -7.697 2.226 21.327", "Si -7.697 2.226 23.685", "Si -5.772 3.337 24.471", "Si -5.771 3.337 26.829", "Si -3.846 4.448 27.614", "Si -3.846 4.447 29.972", "Si -1.921 5.559 30.756", "Si 0.001 4.449 18.184", "Si 0.002 4.449 20.541", "Si -9.622 5.560 21.327", "Si -9.621 5.560 23.685", "Si -7.696 0.003 24.471", "Si -7.696 0.003 26.828", "Si -5.771 1.114 27.614", "Si -5.770 1.114 29.972", "Si -3.846 2.225 30.758", "Si -5.770 5.557 33.117", "Si -3.844 6.668 33.892", "Si -3.843 6.671 36.235", "Si -1.920 1.111 37.129", "Si -1.920 5.558 33.113", "Si 0.004 6.668 33.892", "Si -11.545 6.671 36.235", "Si -9.614 1.116 37.134", "Si -3.845 2.224 33.117", "Si -1.920 3.336 33.891", "Si -1.920 3.338 36.233", "Si 0.000 4.450 37.134", "Y -11.506 0.024 39.259", "Y -3.881 0.023 39.259", "Y -1.919 3.292 39.259", "Si -9.343 1.272 41.312", "Si -6.043 1.271 41.312", "Si -1.919 0.796 41.310", "Si -3.844 2.220 41.227", "Si -11.543 2.221 41.227", "Y -11.438 0.060 43.353", "Y -3.948 0.059 43.353", "Y -1.919 3.213 43.356", "Si -11.544 2.224 33.117", "Si -9.618 3.334 33.892", "Si -9.618 3.337 36.235", "Si -7.694 4.445 37.129", "Si -7.695 2.224 33.113", "Si -5.771 3.334 33.892", "Si -5.770 3.337 36.235", "Si -3.839 4.450 37.134", "Si -9.620 5.557 33.117", "Si -7.695 0.002 33.891", "Si -7.694 0.004 36.233", "Si -5.774 1.116 37.134", "Y -5.732 3.357 39.259", "Y -9.656 3.358 39.259", "Y -7.694 6.626 39.259", "Si -3.569 4.605 41.312", "Si -0.269 4.606 41.312", "Si -7.694 4.129 41.310", "Si -9.618 5.555 41.227", "Si -5.769 5.554 41.227", "Y -5.664 3.393 43.353", "Y -9.723 3.394 43.353", "Y -7.693 6.547 43.356", "Si -3.569 4.603 45.432", "Si -0.268 4.604 45.432", "Si -7.693 4.135 45.438", "Si -9.620 5.554 45.422", "Si -5.766 5.553 45.422", "Y -5.667 3.388 47.500", "Y -9.718 3.389 47.500", "Y -7.692 6.550 47.497", "Si -3.565 4.604 49.577", "Si -0.271 4.605 49.577", "Si -7.692 4.119 49.581", "Si -9.618 5.551 49.599", "Si -5.767 5.551 49.599", "Y -5.673 3.384 51.653", "Y -9.710 3.384 51.653", "Y -7.692 6.556 51.653", "Si -3.569 4.599 53.726", "Si -0.265 4.599 53.726", "Si -7.692 4.126 53.726", "Si -9.617 5.553 53.726", "Si -5.767 5.553 53.726", "Si -9.343 1.270 45.432", "Si -6.042 1.269 45.432", "Si -1.918 0.801 45.438", "Si -3.845 2.219 45.422", "Si -11.540 2.220 45.422", "Y -11.441 0.055 47.500", "Y -3.944 0.055 47.500", "Y -1.918 3.217 47.497", "Si -9.339 1.271 49.577", "Si -6.045 1.270 49.577", "Si -1.917 0.785 49.581", "Si -3.843 2.217 49.599", "Si -11.541 2.217 49.599", "Y -11.447 0.050 51.653", "Y -3.936 0.050 51.653", "Y -1.917 3.222 51.653", "Si -9.344 1.265 53.726", "Si -6.040 1.265 53.726", "Si -1.917 0.792 53.726", "Si -3.842 2.219 53.726", "Si -11.541 2.219 53.726"], "doped": ["Si -1.926 3.339 7.897", "Si -0.001 4.450 8.657", "Si 0.000 4.450 11.012", "Si -9.624 5.560 11.800", "Si -9.623 5.560 14.158", "Si -7.698 0.003 14.944", "Si -7.697 0.003 17.302", "Si -3.851 0.005 7.897", "Si -1.926 1.116 8.657", "Si -1.925 1.116 11.013", "Si 0.000 2.227 11.800", "Si 0.001 2.226 14.158", "Si -9.623 3.337 14.945", "Si -9.622 3.337 17.303", "Si -9.625 3.339 7.897", "Si -7.700 4.450 8.657", "Si -7.699 4.450 11.012", "Si -5.774 5.560 11.800", "Si -5.774 5.560 14.157", "Si -3.849 0.003 14.943", "Si -3.848 0.003 17.301", "Si -0.001 0.005 7.897", "Si -9.625 1.116 8.657", "Si -9.624 1.116 11.013", "Si -7.699 2.227 11.800", "Si -7.698 2.226 14.158", "Si -5.774 3.337 14.945", "Si -5.773 3.337 17.303", "Si -5.775 3.339 7.897", "Si -3.850 4.450 8.657", "Si -3.850 4.450 11.012", "Si -1.925 5.560 11.800", "Si -1.924 5.560 14.157", "Si 0.001 0.003 14.944", "Si 0.002 0.003 17.302", "Si -7.700 0.005 7.897", "Si -5.776 1.116 8.657", "Si -5.775 1.116 11.013", "Si -3.850 2.227 11.800", "Si -3.849 2.227 14.158", "Si -1.924 3.337 14.945", "Si -1.923 3.337 17.303", "H -1.925 3.338 6.402", "H -3.851 0.006 6.402", "H -9.625 3.338 6.402", "H -0.001 0.005 6.402", "H -5.775 3.339 6.402", "H -7.701 0.005 6.402", "Si -5.772 1.114 18.088", "Si -5.771 1.113 20.446", "Si -3.847 2.226 21.233", "Si -3.846 2.227 23.590", "Si -1.920 3.335 24.379", "Si -1.919 3.335 26.738", "Si 0.013 4.440 27.516", "Si -11.529 4.436 29.871", "Si -9.619 5.553 30.686", "Si -7.697 4.448 18.090", "Si -7.696 4.448 20.449", "Si -5.772 5.559 21.236", "Si -5.771 5.559 23.596", "Si -3.846 0.006 24.379", "Si -3.845 0.009 26.737", "Si -1.918 1.114 27.532", "Si -1.918 1.113 29.893", "Si 0.005 2.224 30.689", "Si -1.923 1.113 18.088", "Si -1.923 1.113 20.446", "Si 0.002 2.223 21.232", "Si 0.002 2.222 23.589", "Si -9.621 3.330 24.371", "Si -9.620 3.326 26.726", "Si -7.704 4.441 27.516", "Si -7.709 4.437 29.871", "Si -5.790 5.543 30.649", "Si -3.848 4.448 18.090", "Si -3.847 4.449 20.448", "Si -1.922 5.559 21.236", "Si -1.921 5.559 23.596", "Si 0.004 0.002 24.383", "Si 0.006 0.001 26.743", "Si -9.620 1.111 27.536", "Si -9.620 1.110 29.901", "Si -7.694 2.224 30.685", "Si -9.622 1.114 18.089", "Si -9.622 1.113 20.447", "Si -7.696 2.223 21.232", "Si -7.695 2.222 23.589", "Si -5.772 3.335 24.379", "Si -5.772 3.335 26.738", "Si -3.846 4.454 27.511", "Si -3.845 4.461 29.863", "Si -1.899 5.543 30.647", "Si 0.002 4.448 18.090", "Si 0.002 4.448 20.449", "Si -9.621 5.558 21.236", "Si -9.621 5.558 23.595", "Si -7.697 0.002 24.383", "Si -7.697 0.001 26.743", "Si -5.772 1.114 27.531", "Si -5.771 1.113 29.893", "Si -3.844 2.249 30.652", "Si -5.787 5.537 33.000", "Si -3.843 6.664 33.624", "In -3.840 6.658 36.115", "Si -1.780 1.160 37.193", "Si -1.901 5.538 32.998", "Si -0.004 6.666 33.832", "Si -11.523 6.683 36.191", "Si -9.614 1.110 37.075", "Si -3.843 2.243 33.002", "Si -1.925 3.333 33.846", "Si -1.896 3.320 36.214", "Si 0.016 4.470 37.085", "Y -11.451 0.048 39.239", "Y -3.896 0.025 39.199", "Y -1.894 3.262 39.251", "Si -9.331 1.277 41.303", "Si -6.043 1.265 41.306", "Si -1.913 0.778 41.296", "Si -3.837 2.214 41.212", "Si -11.539 2.219 41.233", "Y -11.439 0.059 43.351", "Y -3.945 0.059 43.349", "Y -1.916 3.217 43.350", "Si -11.547 2.225 33.058", "Si -9.615 3.333 33.836", "Si -9.612 3.340 36.190", "Si -7.697 4.469 37.080", "Si -7.688 2.225 33.053", "Si -5.761 3.330 33.845", "Si -5.789 3.314 36.215", "Si -3.840 4.288 37.203", "Si -9.619 5.559 33.056", "Si -7.685 0.000 33.829", "Si -7.715 0.019 36.188", "Si -5.913 1.163 37.196", "Y -5.735 3.347 39.248", "Y -9.678 3.374 39.235", "Y -7.709 6.597 39.236", "Si -3.562 4.605 41.298", "Si -0.265 4.608 41.303", "Si -7.695 4.132 41.312", "Si -9.613 5.557 41.224", "Si -5.764 5.551 41.203", "Y -5.662 3.393 43.348", "Y -9.716 3.392 43.353", "Y -7.692 6.546 43.351", "Si -3.568 4.603 45.428", "Si -0.268 4.605 45.430", "Si -7.690 4.134 45.436", "Si -9.618 5.553 45.419", "Si -5.764 5.554 45.415", "Y -5.664 3.391 47.497", "Y -9.716 3.389 47.497", "Y -7.692 6.549 47.495", "Si -3.564 4.605 49.575", "Si -0.271 4.605 49.576", "Si -7.692 4.119 49.580", "Si -9.618 5.551 49.598", "Si -5.765 5.552 49.597", "Y -5.673 3.384 51.653", "Y -9.710 3.384 51.653", "Y -7.692 6.556 51.653", "Si -3.569 4.599 53.726", "Si -0.265 4.599 53.726", "Si -7.692 4.126 53.726", "Si -9.617 5.553 53.726", "Si -5.767 5.553 53.726", "Si -9.340 1.269 45.427", "Si -6.043 1.271 45.427", "Si -1.917 0.804 45.429", "Si -3.846 2.220 45.416", "Si -11.539 2.222 45.421", "Y -11.440 0.055 47.497", "Y -3.944 0.056 47.495", "Y -1.917 3.215 47.493", "Si -9.339 1.270 49.575", "Si -6.044 1.270 49.575", "Si -1.917 0.782 49.578", "Si -3.842 2.217 49.597", "Si -11.541 2.218 49.598", "Y -11.447 0.050 51.653", "Y -3.936 0.050 51.653", "Y -1.917 3.222 51.653", "Si -9.344 1.265 53.726", "Si -6.040 1.265 53.726", "Si -1.917 0.792 53.726", "Si -3.842 2.219 53.726", "Si -11.541 2.219 53.726"]}, "notes_on_the_results": {"warnings": ["In r²SCAN a site in the second atomic layer of Y₃Si₅ is only 0.10 eV over the interface's lowest and gives a shift of −0.02 eV, so the shift hangs on which is taken.", "In r²SCAN a site about halfway to the interior of Si differs from the like site there by −0.13 eV, so that reference depends on its depth or its neighbours.", "1 of the relaxed structures had rearranged the cell in a way that also lowers the clean one, and was set aside. So the clean structure isn't the lowest of its composition."]}, "run_times": ["r²SCAN relaxation in our DFT code, 26 runs (190 atoms): 145 to 361 s each on 16 vCPUs (AMD EPYC).", "search of the dopant's sites with the learned potential PET-MAD (190 atoms): 851 s on 16 vCPUs (AMD EPYC).", "r²SCAN single point in our DFT code, 26 runs (2 to 190 atoms): 3 to 465 s each on 16 vCPUs (AMD EPYC, Intel Xeon).", "HSE06 single point in our DFT code, 6 runs (190 atoms): 227 to 471 s each on 60 vCPUs (AMD EPYC, Intel Xeon).", "HSE06 single point in our DFT code, 6 runs (190 atoms): 190 to 236 s each on 32 vCPUs (AMD EPYC, Intel Xeon).", "r²SCAN relaxation in our DFT code, 5 runs (380 atoms): 235 to 327 s each on 32 vCPUs (AMD EPYC).", "r²SCAN single point in our DFT code, 5 runs (380 atoms): 278 to 406 s each on 32 vCPUs (AMD EPYC).", "r²SCAN band edges of a bulk crystal in our DFT code, 2 runs (2 atoms): 5 s each on 16 vCPUs (AMD EPYC).", "HSE06 band edges of a bulk crystal in our DFT code (2 atoms): 7 s on 16 vCPUs (AMD EPYC)."]}